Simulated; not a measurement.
{"formula": "La2Ag2O2TeSe", "space_group": "P4mm", "property": "electronic permittivity and Born charges", "method": {"name": "HSE06 perturbation theory, with the ions held, on the structure from r²SCAN", "program": "dft", "known_error": "In our tests of HSE06 on 19 crystals without moments, the electronic permittivity was typically 2% from the measured one, and at worst 35% too low."}, "notes": ["The indices and the reflectance, at normal incidence, hold well below the gap and above the vibrations, and the polarisability is by Clausius and Mossotti's relation. A single permittivity is a mean over directions, and the single index and the reflectance follow from the mean electronic permittivity. The principal indices are listed lowest first, and the birefringence is their spread.", "Tensors have x along a and y in the plane of a and b, and a Born tensor is that of the atom at its site's listed position, with a row for each direction of the field. An element's sites are numbered in the structure's order.", "The structure's stability wasn't tested in HSE06.", "The values leave out spin–orbit coupling.", "The remaining notes are on the crystal's structure and ground state.", "r²SCAN puts Cu's and Ag's filled d levels too high, so such a compound's gap is typically 0.6 to 1.1 eV too narrow, and can close.", "With spin–orbit coupling a gap in r²SCAN is usually too narrow, so it needn't be nearer the real one than the gap without."], "caution": "Some of these results are doubtful; see the notes after them.", "values": {"electronic_permittivity": 6.67, "refractive_index": 2.58, "principal_refractive_indices": [2.534, 2.607, 2.607], "birefringence": 0.073, "reflectance_below_the_gap": 0.195, "electronic_polarisability_Å3_per_formula_unit": 26.5, "electronic_permittivity_tensor": [[6.79, 0, 0], [0, 6.79, 0], [0, 0, 6.42]], "born_charges_e": [{"site": "Ag", "mean": 1.03, "tensor": [[1.02, 0, 0], [0, 1.17, 0], [0, 0, 0.9]]}, {"site": "La1", "mean": 4.74, "tensor": [[4.67, 0, 0], [0, 4.67, 0], [0, 0, 4.88]]}, {"site": "La2", "mean": 4.63, "tensor": [[4.57, 0, 0], [0, 4.57, 0], [0, 0, 4.76]]}, {"site": "O", "mean": -3.35, "tensor": [[-3.13, 0, 0], [0, -3.24, 0], [0, 0, -3.68]]}, {"site": "Te", "mean": -2.2, "tensor": [[-2.35, 0, 0], [0, -2.35, 0], [0, 0, -1.9]]}, {"site": "Se", "mean": -2.52, "tensor": [[-2.7, 0, 0], [0, -2.7, 0], [0, 0, -2.16]]}]}, "structure": {"cell": {"a": 4.183, "c": 9.701}, "sites": [["Ag", "2c", 0.5, 0, 0], ["La", "1a", 0, 0, 0.3555], ["La", "1b", 0.5, 0.5, 0.5995], ["O", "2c", 0.5, 0, 0.4788], ["Te", "1a", 0, 0, 0.7943], ["Se", "1b", 0.5, 0.5, 0.1888]], "relaxed_in": "r²SCAN", "starting_structure": "a calculated one from the Open Quantum Materials Database"}, "ground_state": {"method": "r²SCAN", "program": "dft", "energy_above_hull_meV_per_atom": 3, "magnetic_order": "none"}, "notes_on_the_results": {"notes": ["Those differ slightly, which adds to the error of any difference between the runs, and can by itself fail a check.", "The field's k-mesh was a little too coarse. So HSE06's response is corrected by two thirds of the change that r²SCAN shows from that mesh to a converged one, since HSE06's electronic permittivity changed by about that share in our tests. Uncorrected, the mean electronic permittivity is 6.47."]}, "run_times": {"this_property": ["HSE06 single point (8 atoms, 32 k-points): 11 s on 16 vCPUs (AMD EPYC).", "HSE06 DFPT permittivity and Born charges with their ground state (8 atoms, 32 k-points): 4.4 min on 16 vCPUs (AMD EPYC).", "r²SCAN DFPT permittivity and Born charges with their ground state (8 atoms, 32 k-points): 54 s on 4 vCPUs (AMD EPYC).", "r²SCAN DFPT permittivity and Born charges with their ground state (8 atoms, 100 k-points, further k-points of its own for the field's response): 84 s on 4 vCPUs (AMD EPYC).", "Together these used 83 vCPU-minutes."]}}